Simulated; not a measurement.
{"formula": "Cd3TeO6", "space_group": "P2_1/c", "property": "relaxed structure and formation energy", "method": {"name": "r²SCAN", "program": "dft", "known_error": "On oxides and halides in our tests, it missed measured formation enthalpies by 0.07 eV per atom and volumes by 1% on average. Its competing phases and elements may have used any of our builds. Put on one zero, their energies agreed within 0.13 meV per atom in nine of ten, but about one magnetic run in fifty ended in another state."}, "notes": ["A learned potential took the relaxation's first steps, and DFT finished it. No distortion of lower symmetry was looked for, except any that an order of spins or orbitals brings, so the crystal may be unstable against one.", "The values with spin–orbit coupling rest on a further run, with no atom moved. All the others leave it out.", "The hull is built from a list of measured and predicted phases of these elements, in the same method. Most of those were relaxed by a learned potential and then loosely by DFT, which in a few left the potential's cell as it was.", "A label such as Cd1 counts that element's sites, in the structure's order.", "The formation energy is relative to hcp Cd, trigonal Te and O₂ molecules.", "A real form can lie above another if it is made at high pressure or temperature. DFT can also misrank two forms, as r²SCAN puts rutile above anatase, and hcp Co above bcc.", "The gap of an oxide of Zn, Cd, In or tetravalent Sn in r²SCAN is often half the real one."], "structure": {"cell": {"a": 5.506, "b": 5.66, "c": 9.757, "beta": 124.36}, "sites": [["Cd", "2a", 0, 0, 0], ["Cd", "4e", 0.2288, 0.0471, 0.7418], ["Te", "2d", 0.5, 0, 0.5], ["O", "4e", 0.1607, 0.1767, 0.4495], ["O", "4e", 0.2529, 0.7211, 0.419], ["O", "4e", 0.3981, 0.0728, 0.278]], "relaxed_in": "r²SCAN", "before_relaxation": {"source": "a calculated one from the Materials Project", "space_group": "P2_1/c", "cell": {"a": 5.519, "b": 5.674, "c": 9.763, "beta": 124.37}, "sites": [["Cd", "2a", 0, 0, 0], ["Cd", "4e", 0.2284, 0.0461, 0.7412], ["Te", "2d", 0.5, 0, 0.5], ["O", "4e", 0.1634, 0.1767, 0.4509], ["O", "4e", 0.2519, 0.7229, 0.4185], ["O", "4e", 0.3977, 0.0731, 0.2785]]}}, "values": {"formation_energy_eV_per_atom": -1.305, "energy_above_hull_meV_per_atom": 10, "cohesive_energy_eV_per_atom": 3.56, "band_gap_eV": 1.37, "gap_is_direct": true, "least_direct_gap_eV": 1.37, "density_g_per_cm3": 7.42, "volume_Å3_per_atom": 12.55, "magnetic_order": "none", "formation_energy_with_spin_orbit_eV_per_atom": -1.296, "band_gap_with_spin_orbit_eV": 1.37, "least_direct_gap_with_spin_orbit_eV": 1.37, "dimensions_of_bonding": 3, "is_polar": false, "nearest_neighbours_Å": {"Te–O": 1.92, "Cd–O": 2.21}, "neighbours": {"Cd1": "6 O (2 at 2.21, 2 at 2.32 and 2 at 2.37 Å) [CdO₆ octahedron, angles 82 to 98°]", "Cd2": "7 O at 2.25 to 2.76 Å [1 more O at 3.07 Å]", "Te": "6 O (2 at 1.92, 2 at 1.94 and 2 at 1.95 Å) [TeO₆ octahedron]", "O1": "1 Te at 1.92 Å and 4 Cd (2 at 2.21 to 2.27 and 2 at 2.75 to 2.76 Å)", "O2": "1 Te at 1.94 Å and 3 Cd (1 at 2.25, 1 at 2.32 and 1 at 2.55 Å)", "O3": "1 Te at 1.95 Å and 3 Cd (1 at 2.27, 1 at 2.29 and 1 at 2.37 Å)"}, "shortest_distances_of_other_pairs_Å": {"Cd–Cd": 3.22}, "lowest_mixture_of_other_formulas": [{"formula": "Cd2TeO5", "space_group": "C2/c", "share_of_atoms": 0.8, "formation_energy_eV_per_atom": -1.255, "structure_is_from": "Alexandria"}, {"formula": "CdO", "space_group": "Fm-3m", "share_of_atoms": 0.2, "formation_energy_eV_per_atom": -1.257, "structure_is_from": "the Materials Project"}], "energy_above_that_mixture_meV_per_atom": -50}, "notes_on_the_results": {"notes": ["Through its 6 O, Cd1 shares faces with 2 Cd, edges with 2 Cd, and corners with 4 Cd (Cd–O–Cd 98 to 110°) and 6 Te. Through its 7 O, Cd2 shares a face with 1 Cd, edges with 4 Cd and 3 Te, and corners with 6 Cd and 1 Te. Through its 6 O, Te shares edges with 6 Cd, and corners with 8 Cd.", "The crystal lies 10 meV per atom above another structure of this formula, one from OQMD in space group R-3. That structure has a formation energy of −1.315 eV per atom and 13.5 Å³ per atom, and is listed with 20 atoms in its primitive cell. On its own mesh of k-points, that structure's gap is 1.4 eV in r²SCAN.", "The relaxed crystal is itself among the listed phases, one from the Materials Project, and the Materials Project or the COD lists a sample in its space group.", "No moments survive from a start with parallel spins.", "The band gap is direct, at Γ."]}, "run_times": {"relaxation_and_ground_state": ["r²SCAN single point, 3 runs (20 atoms): from 10 s (24 k-points) to 39 s (150 k-points) on 4 vCPUs, summing to 61 s.", "r²SCAN relaxation (20 atoms, 36 k-points, 5 steps): 33 s on 4 vCPUs (Intel Xeon Platinum 8488C).", "r²SCAN single point with band energies (20 atoms, 36 k-points, bands at 91 k-points): 12 s on 16 vCPUs (AMD EPYC).", "r²SCAN single point with band energies (20 atoms, 36 k-points, bands at 11 k-points): 13 s on 4 vCPUs (AMD EPYC).", "r²SCAN+SOC single point with band energies (20 atoms, 24 k-points, bands at 12 k-points): 15 s on 16 vCPUs (AMD EPYC).", "Together these used 14 vCPU-minutes."]}}